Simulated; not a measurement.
{"formula": "ScSI", "space_group": "Pmmn", "property": "relaxed structure and ground state", "method": {"name": "PBEsol", "program": "dft", "in_general": "The crystal is relaxed with density functional theory in a plane-wave PAW code, using PBEsol, a GGA functional, with spin. DFT starts from a learned potential's guess (PET-MAD or PET-OMat) where that lies near the starting structure, and from the starting structure too where the guess goes far. A few collinear magnetic orders are tried wherever a moment survives, and the relaxation keeps the starting symmetry unless such an order lowers it. All this is at 0 K, for perfectly ordered crystals, without zero-point energy, spin–orbit coupling, a Hubbard U or long-range dispersion forces.", "caveats": ["Spin–orbit coupling, which is left out, may narrow this gap. In our tests on 207 iodides, pooled over methods from PBE and r²SCAN to hybrids and G₀W₀, it took 0.2 eV off the gap in the median, and up to 0.5."]}, "structure": {"origin_choice": 2, "cell": {"a": 3.853, "b": 5.043, "c": 9.064}, "sites": [["Sc", "2a", 0.25, 0.25, 0.1084], ["S", "2b", 0.25, 0.75, 0.0769], ["I", "2b", 0.25, 0.75, 0.6586]], "relaxed_in": "PBEsol", "starting_structure": "a calculated one, made by putting other elements into a structure from the Materials Project or the Crystallography Open Database and relaxing it with the learned potential PET-OMat", "before_relaxation": {"space_group": "Pmmn", "origin_choice": 2, "cell": {"a": 3.927, "b": 5.105, "c": 10.147}, "sites": [["Sc", "2a", 0.25, 0.25, 0.0992], ["S", "2b", 0.25, 0.75, 0.0671], ["I", "2b", 0.25, 0.75, 0.6909]]}}, "values": {"volume_Å3_per_atom": 29.35, "density_g_per_cm3": 3.85, "formation_energy_eV_per_atom": -1.675, "band_gap_eV": 1.55, "least_direct_gap_eV": 1.62, "magnetic_order": "none"}, "notes_on_the_results": {"notes": ["Relaxed ScSI: space group Pmmn, 6 atoms in the primitive cell, 29.35 Å³ per atom, 3.85 g/cm³", "Neighbours: Sc has 4 S (2 at 2.54 and 2 at 2.56 Å) and 2 I at 2.86 Å [ScS₄I₂ octahedron, angles 85 to 98°]. S has 4 Sc (2 at 2.54 and 2 at 2.56 Å). I has 2 Sc at 2.86 Å (85° apart). The shortest Sc–Sc distance is 3.73 Å.", "The strongest bonds, judged by their lengths, form layers, and the shortest contact between those is I–I at 4.28 Å.", "DFT ends in this structure both from the starting structure and from a learned potential's guess.", "Formation energy: −1.675 eV per atom, from hcp Sc (space group P6_3/mmc), orthorhombic S₈ (space group Fddd) and solid I₂ (space group Cmce).", "Magnetism: no moments survive from a start with parallel spins.", "Band gap (PBEsol): 1.55 eV, indirect, from Γ to a point near k = (0.19, 0.01, 0.5). The least direct gap is 1.62 eV, at Γ. Spin–orbit coupling, which is left out, may narrow this gap. In our tests on 207 iodides, pooled over methods from PBE and r²SCAN to hybrids and G₀W₀, it took 0.2 eV off the gap in the median, and up to 0.5. Here k is in the reciprocal axes of the conventional cell."]}, "run_times": {"this_calculation": ["PBEsol single point, 2 runs (6 atoms, 48 k-points, spin-polarised): 9 s each on 4 vCPUs (Intel Xeon).", "PBEsol relaxation, 4 runs (6 atoms): from 3 s (36 k-points, 2 steps) to 8 s (210 k-points, 4 steps) on 4 vCPUs (AMD EPYC), summing to 24 s.", "PBEsol single point with band energies, 3 runs (6 atoms, 60 k-points): from 4 s (bands at 28 k-points) to 5 s (bands at 85 k-points) on 4 vCPUs (AMD EPYC), summing to 13 s.", "Together these used 3.7 vCPU-minutes."]}}